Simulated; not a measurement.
{"formula": "C2H4K2N8O2", "space_group": "P2_1/c", "property": "phonon spectrum", "method": {"name": "harmonic phonons by finite displacements in r²SCAN+rVV10", "program": "The DFT code for the forces and phonopy 4.13 for the interpolation, with our own scripts for the force constants and sums", "known_error": "In our tests of r²SCAN on insulators without moments, the highest optical frequency at Γ, without any longitudinal shift, was typically 1.3% from the measured one (91 crystals) and the entropy at 298 K 1.2% (62), with nine in ten within about 6 and 4%, but one soft polar mode was 30% too low."}, "notes": ["The force constants are from frozen waves at 8 distinct wavevectors, on a superlattice that is at least 7 Å across.", "The LO–TO splitting is from Born charges and ε∞ found by perturbation theory with r²SCAN.", "The optical frequencies at Γ are without the shift of the longitudinal modes.", "The sums over the modes are given whether or not the crystal survives to each temperature, and leave out anharmonicity and thermal expansion.", "An instability between the calculated wavevectors could be missed, as could a weak one to a uniform strain.", "The Debye temperature is that of a Debye spectrum with the same mean frequency, and can lie far from the usual one, which rests on the sound waves.", "Wavevectors q are in the reciprocal axes of the conventional cell.", "The remaining notes are on the crystal's structure and ground state.", "The gap in r²SCAN+rVV10 is typically 20 to 30% too narrow, by our tests."], "caution": "Some of these results are doubtful; see the notes after them.", "values": {"has_imaginary_modes": null, "highest_frequency_cm-1": 3370, "optical_frequencies_at_gamma_cm-1": [56, 59, 63, 65, 78, 82, 82, 87, 89, 95, 98, 106, 112, 116, 116, 117, 117, 127, 128, 137, 143, 144, 146, 166, 168, 172, 175, 179, 184, 185, 197, 216, 227, 228, 233, 234, 242, 254, 258, 408, 408, 435, 438, 489, 491, 716, 720, 724, 729, 734, 735, 744, 746, 748, 751, 755, 757, 759, 761, 797, 799, 803, 810, 817, 825, 1038, 1041, 1057, 1058, 1075, 1077, 1100, 1100, 1101, 1102, 1133, 1138, 1168, 1168, 1177, 1178, 1215, 1216, 1236, 1237, 1331, 1332, 1348, 1348, 1451, 1451, 1604, 1605, 1732, 1736, 1736, 1736, 3297, 3297, 3309, 3319, 3321, 3335, 3337, 3350], "highest_longitudinal_frequency_at_gamma_cm-1": 3370, "frequencies_at_zone_boundary_cm-1": {"q = (0, 0, 1/2)": [27, 27, 44, 44, 67, 67, 72, 72, 87, 87, 90, 90, 102, 102, 106, 106, 115, 115, 118, 118, 130, 130, 137, 137, 147, 147, 166, 166, 177, 177, 182, 182, 192, 192, 222, 222, 229, 229, 242, 242, 259, 259, 408, 408, 436, 436, 490, 490, 718, 718, 727, 727, 735, 735, 746, 746, 750, 750, 756, 756, 760, 760, 799, 799, 808, 808, 831, 831, 1039, 1039, 1058, 1058, 1077, 1077, 1100, 1100, 1102, 1102, 1135, 1135, 1168, 1168, 1178, 1178, 1216, 1216, 1237, 1237, 1332, 1332, 1351, 1351, 1451, 1451, 1604, 1604, 1734, 1734, 1736, 1736, 3304, 3304, 3313, 3313, 3340, 3340, 3350, 3350], "q = (0, 1/2, 0)": [33, 33, 41, 41, 65, 65, 74, 74, 76, 76, 97, 97, 103, 103, 112, 112, 115, 115, 120, 120, 124, 124, 136, 136, 143, 143, 163, 163, 177, 177, 182, 182, 189, 189, 224, 224, 230, 230, 248, 248, 253, 253, 408, 408, 436, 436, 490, 490, 719, 719, 725, 725, 735, 735, 744, 744, 752, 752, 756, 756, 759, 759, 798, 798, 805, 805, 829, 829, 1040, 1040, 1058, 1058, 1076, 1076, 1100, 1100, 1102, 1102, 1135, 1135, 1168, 1168, 1178, 1178, 1217, 1217, 1237, 1237, 1332, 1332, 1348, 1348, 1451, 1451, 1604, 1604, 1733, 1733, 1737, 1737, 3297, 3297, 3317, 3317, 3336, 3336, 3352, 3352], "q = (0, 1/2, 1/2)": [47, 47, 54, 54, 59, 59, 69, 69, 91, 91, 94, 94, 103, 103, 105, 105, 114, 114, 124, 124, 126, 126, 133, 133, 141, 141, 163, 163, 180, 180, 180, 180, 192, 192, 218, 218, 233, 233, 246, 246, 256, 256, 408, 408, 435, 435, 491, 491, 720, 720, 723, 723, 734, 734, 748, 748, 751, 751, 755, 755, 759, 759, 799, 799, 807, 807, 831, 831, 1039, 1039, 1058, 1058, 1076, 1076, 1100, 1100, 1102, 1102, 1134, 1134, 1168, 1168, 1178, 1178, 1216, 1216, 1236, 1236, 1332, 1332, 1350, 1350, 1451, 1451, 1604, 1604, 1735, 1735, 1736, 1736, 3307, 3307, 3308, 3308, 3340, 3340, 3351, 3351], "q = (1/2, 0, 0)": [51, 60, 73, 76, 79, 81, 81, 81, 95, 97, 100, 100, 101, 103, 120, 122, 125, 130, 134, 137, 137, 142, 149, 151, 152, 158, 163, 170, 174, 179, 180, 180, 182, 184, 215, 219, 232, 232, 236, 239, 245, 250, 388, 390, 434, 435, 488, 491, 681, 681, 682, 686, 738, 743, 746, 749, 751, 755, 771, 771, 783, 783, 797, 797, 820, 820, 822, 822, 1038, 1040, 1055, 1056, 1074, 1074, 1100, 1100, 1103, 1104, 1132, 1132, 1167, 1167, 1174, 1174, 1214, 1214, 1237, 1238, 1332, 1333, 1344, 1344, 1450, 1451, 1605, 1605, 1732, 1733, 1736, 1738, 3298, 3298, 3315, 3315, 3320, 3328, 3331, 3333], "q = (1/2, 0, 1/2)": [54, 54, 71, 71, 83, 83, 89, 89, 92, 92, 97, 97, 98, 98, 120, 120, 131, 131, 138, 138, 142, 142, 146, 146, 154, 154, 168, 168, 177, 177, 179, 179, 183, 183, 222, 222, 232, 232, 235, 235, 248, 248, 389, 389, 435, 435, 489, 489, 681, 681, 684, 684, 741, 741, 745, 745, 755, 755, 774, 774, 779, 779, 798, 798, 821, 821, 821, 821, 1039, 1039, 1055, 1055, 1074, 1074, 1100, 1100, 1104, 1104, 1132, 1132, 1167, 1167, 1174, 1174, 1214, 1214, 1238, 1238, 1333, 1333, 1344, 1344, 1450, 1450, 1605, 1605, 1733, 1733, 1737, 1737, 3304, 3304, 3306, 3306, 3325, 3325, 3333, 3333], "q = (1/2, 1/2, 0)": [71, 71, 76, 76, 77, 77, 85, 85, 88, 88, 99, 99, 104, 104, 119, 119, 129, 129, 135, 135, 140, 140, 149, 149, 150, 150, 167, 167, 176, 176, 178, 178, 184, 184, 221, 221, 227, 227, 239, 239, 249, 249, 389, 389, 435, 435, 490, 490, 681, 681, 684, 684, 741, 741, 746, 746, 754, 754, 771, 771, 783, 783, 797, 797, 820, 820, 822, 822, 1039, 1039, 1055, 1055, 1074, 1074, 1100, 1100, 1104, 1104, 1132, 1132, 1167, 1167, 1174, 1174, 1214, 1214, 1238, 1238, 1333, 1333, 1344, 1344, 1451, 1451, 1605, 1605, 1732, 1732, 1737, 1737, 3298, 3298, 3315, 3315, 3324, 3324, 3331, 3331], "q = (1/2, 1/2, 1/2)": [72, 72, 74, 74, 76, 76, 86, 86, 88, 88, 98, 98, 102, 102, 118, 118, 130, 130, 140, 140, 143, 143, 144, 144, 148, 148, 170, 170, 174, 174, 179, 179, 185, 185, 223, 223, 228, 228, 237, 237, 249, 249, 389, 389, 435, 435, 489, 489, 681, 681, 684, 684, 740, 740, 748, 748, 753, 753, 773, 773, 780, 780, 798, 798, 821, 821, 821, 821, 1039, 1039, 1055, 1055, 1074, 1074, 1100, 1100, 1104, 1104, 1132, 1132, 1167, 1167, 1174, 1174, 1214, 1214, 1238, 1238, 1333, 1333, 1344, 1344, 1451, 1451, 1605, 1605, 1733, 1733, 1736, 1736, 3304, 3304, 3307, 3307, 3325, 3325, 3332, 3332]}, "dispersion_cm-1": {"(ζ, 0, 0)": {"ζ = 0": [0, 0, 0, 56, 59, 63, 65, 78, 82, 82, 87, 89, 95, 98, 106, 112, 116, "…", 3320, 3334, 3335, 3337, 3350], "ζ = 1/4*": [30, 56, 60, 65, 74, 78, 81, 87, 89, 93, 95, 97, 101, 109, 111, "…", 3321, 3329, 3332, 3335, 3340], "ζ = 1/2": [51, 60, 73, 77, 79, 81, 81, 81, 95, 97, 100, 100, 101, 103, 121, 122, "…", 3315, 3320, 3328, 3331, 3333]}, "(0, ζ, 0)": {"ζ = 0": [0, 0, 0, 56, 59, 63, 65, 78, 82, 82, 87, 89, 95, 98, 106, 116, 116, "…", 3321, 3335, 3337, 3350, 3352], "ζ = 1/4*": [16, 23, 38, 49, 60, 64, 68, 72, 80, 84, 89, 91, 97, 103, 107, "…", 3320, 3335, 3337, 3351, 3352], "ζ = 1/2": [33, 33, 41, 41, 65, 65, 74, 74, 76, 76, 97, 97, 103, 103, 111, 111, 115, 115, 120, 120, 124, 124, 136, 136, 143, 143, 163, 163, 177, 177, "…", 1737, 1737, 3297, 3297, 3317, 3317, 3336, 3336, 3351, 3351]}, "(0, 0, ζ)": {"ζ = 0": [0, 0, 0, 56, 59, 63, 66, 78, 82, 82, 87, 89, 95, 98, 106, 112, 116, "…", 3319, 3335, 3337, 3350, 3350], "ζ = 1/4*": [15, 18, 44, 50, 56, 66, 66, 73, 83, 86, 88, 91, 99, 100, 109, "…", 3315, 3338, 3339, 3350, 3350], "ζ = 1/2": [27, 27, 44, 44, 67, 67, 72, 72, 87, 87, 90, 90, 102, 102, 106, 106, 115, 115, 118, 118, 130, 130, 137, 137, 147, 147, 166, 166, 177, 177, "…", 1736, 1736, 3304, 3304, 3313, 3313, 3340, 3340, 3350, 3350]}}, "density_of_states": {"bin_width_cm-1": 200, "percent_of_modes": [31, 8, 5, 15, 4, 15, 7, 2, 6, 0, 0, 0, 0, 0, 0, 0, 7]}, "mean_frequency_cm-1": 847, "mean_frequency_by_element_cm-1": {"K": 122, "C": 954, "O": 358, "N": 701, "H": 1691}, "debye_temperature_of_the_mean_frequency_K": 1624, "widest_gap_cm-1": 1552, "branch_groups": [{"branches": 34, "range_cm-1": [0, 200], "kinetic_energy_percent": {"N": 44, "K": 34, "O": 15}}, {"branches": 8, "range_cm-1": [213, 260], "kinetic_energy_percent": {"O": 75}}, {"branches": 2, "range_cm-1": [388, 408], "kinetic_energy_percent": {"N": 71, "C": 28}}, {"branches": 2, "range_cm-1": [434, 438], "kinetic_energy_percent": {"N": 92}}, {"branches": 2, "range_cm-1": [488, 491], "kinetic_energy_percent": {"N": 76, "C": 22}}, {"branches": 14, "range_cm-1": [681, 783], "kinetic_energy_percent": {"H": 55, "N": 37}}, {"branches": 6, "range_cm-1": [797, 834], "kinetic_energy_percent": {"H": 63, "C": 22, "N": 12}}, {"branches": 2, "range_cm-1": [1038, 1041], "kinetic_energy_percent": {"N": 76, "C": 23}}, {"branches": 2, "range_cm-1": [1055, 1059], "kinetic_energy_percent": {"N": 91}}, {"branches": 2, "range_cm-1": [1074, 1077], "kinetic_energy_percent": {"N": 92}}, {"branches": 4, "range_cm-1": [1100, 1104], "kinetic_energy_percent": {"N": 98}}, {"branches": 2, "range_cm-1": [1132, 1138], "kinetic_energy_percent": {"N": 100}}, {"branches": 4, "range_cm-1": [1167, 1178], "kinetic_energy_percent": {"N": 99}}, {"branches": 2, "range_cm-1": [1214, 1218], "kinetic_energy_percent": {"N": 92}}, {"branches": 2, "range_cm-1": [1236, 1238], "kinetic_energy_percent": {"N": 100}}, {"branches": 2, "range_cm-1": [1331, 1333], "kinetic_energy_percent": {"N": 51, "C": 49}}, {"branches": 2, "range_cm-1": [1344, 1352], "kinetic_energy_percent": {"C": 56, "N": 44}}, {"branches": 2, "range_cm-1": [1450, 1451], "kinetic_energy_percent": {"C": 66, "N": 34}}, {"branches": 2, "range_cm-1": [1604, 1605], "kinetic_energy_percent": {"C": 93}}, {"branches": 4, "range_cm-1": [1732, 1738], "kinetic_energy_percent": {"H": 95}}, {"branches": 8, "range_cm-1": [3290, 3370], "kinetic_energy_percent": {"H": 94}}], "zero_point_energy_meV_per_atom": 157.5, "vibrational_free_energy_meV_per_atom": {"50 K": 157, "100 K": 155, "200 K": 146, "298 K": 133, "600 K": 65, "1000 K": -67}, "vibrational_entropy_J_per_K_mol_atoms": {"50 K": 1.8, "100 K": 5.4, "200 K": 11.3, "298 K": 15.8, "600 K": 26.6, "1000 K": 36.6}, "isochoric_heat_capacity_J_per_K_mol_atoms": {"50 K": 3.5, "100 K": 7.0, "200 K": 10.1, "298 K": 12.6, "600 K": 18.0, "1000 K": 21.1}, "isochoric_specific_heat_at_298_K_J_per_g_K": 0.907, "mean_on_site_force_constant_N_per_m": {"K": 41, "C": 839, "O": 513, "N": 587, "H": 250}, "rms_displacement_along_one_axis_at_298_K_Å": null, "rms_displacement_along_one_axis_at_0_K_Å": null, "rms_displacement_by_axis_at_298_K_Å": null}, "structure": {"cell": {"a": 3.773, "b": 11.276, "c": 9.631, "beta": 92.49}, "sites": [["K", "4e", 0.2409, 0.0961, 0.1674], ["C", "4e", 0.0831, 0.5574, 0.9948], ["O", "4e", 0.2755, 0.0802, 0.8749], ["N", "4e", 0.1129, 0.6171, 0.8758], ["N", "4e", 0.2267, 0.6176, 0.1031], ["N", "4e", 0.2798, 0.7175, 0.9124], ["N", "4e", 0.3458, 0.7174, 0.0474], ["H", "4e", 0.1391, 0.0989, 0.7881], ["H", "4e", 0.4229, 0.1515, 0.8904]], "relaxed_in": "r²SCAN+rVV10", "starting_structure": "a calculated one from the Materials Cloud three-dimensional crystals database, as copied in the data set Massive Atomic Diversity"}, "ground_state": {"method": "r²SCAN+rVV10", "program": "dft", "energy_above_hull_meV_per_atom": 174, "magnetic_order": "none"}, "notes_on_the_results": {"notes": ["No mode is imaginary at the wavevectors that were calculated. Between them the interpolation dips to 8i cm⁻¹ in a few modes, which is probably its own error. Calculated directly at q = (1/8, 0, 0), where it gave 8i, the lowest mode is 21 cm⁻¹.", "The zone's boundary is listed only where a wave doubles the cell. The softest mode there has 45% of its kinetic energy on N, 33% on K and 14% on O.", "The displacements are unsettled and may be far off, and the sums at 50 to 200 K are less sure than the rest, since they rest on the longest waves, which the interpolation makes too soft.", "A mode at Γ or on the zone's boundary is too soft, beside the calculation's noise, to be sure of its frequency or that it's real.", "The dispersion's lines are in the reciprocal axes of the conventional cell, and run from Γ up to the wave that doubles the primitive cell. A point with * is interpolated, which is least sure for the lowest branches, and can make a real mode imaginary. At ζ = 0 the longitudinal modes have their shift for that direction. On a superlattice under 10 Å across, a low mode with * can be off by half or more, as one was in our test of HfVGe. Here the interpolation may well make the lowest modes too soft. Only the lowest and the highest modes are listed, and … stands for the rest."]}, "run_times": {"this_property": ["r²SCAN+rVV10 single point, 276 runs: from 7 s (36 atoms, 32 k-points) to 2.1 min (288 atoms, 4 k-points) on 16 vCPUs, summing to 1.9 h.", "r²SCAN DFPT permittivity and Born charges with their ground state (36 atoms, 24 k-points, further k-points of its own for the field's response): 17 s on 16 vCPUs (Intel Xeon).", "phonopy, phonon spectrum and thermal properties from given force constants (36 atoms): 10 s on 4 vCPUs (AMD EPYC).", "phonopy, phonon density of states from given force constants (36 atoms): 3 s on 4 vCPUs (AMD EPYC).", "phonopy, phonon dispersion from given force constants (36 atoms): 1 s on 4 vCPUs (AMD EPYC).", "Together these used 30 vCPU-hours."]}}